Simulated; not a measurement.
{"formula": "Ag2SnTe2", "space_group": "C2/c", "property": "Bader charges", "method": {"name": "r²SCAN+rVV10, with Bader's analysis of the density", "program": "our DFT code", "known_error": "In our tests on over 100 crystals, our DFT code's and VASP's mean charges of an element differed by 0.01 e in the median, and by about 0.3 e at most, in perchlorates, where our DFT code's match a calculation with all the electrons."}, "notes": ["A Bader charge is not an oxidation state: in a salt it's usually smaller, and in an alloy it also counts how the atoms share the space.", "Our own script averages the atoms' charges, and gives any maximum of the density on a bond between two like atoms of a non-metal or metalloid to those atoms.", "The values leave out spin–orbit coupling.", "The remaining notes are on the crystal's structure and ground state.", "r²SCAN+rVV10 puts Cu's and Ag's filled d levels too high, so such a compound's gap is typically 0.6 to 1.1 eV too narrow, and can close."], "structure": {"cell": {"a": 8.998, "b": 13.296, "c": 6.329, "beta": 131.1}, "sites": [["Ag", "8f", 0.1679, 0.037, 0.0572], ["Sn", "4e", 0, 0.3907, 0.25], ["Te", "4e", 0, 0.1448, 0.25], ["Te", "4e", 0, 0.6374, 0.25]], "relaxed_in": "r²SCAN+rVV10", "starting_structure": "a calculated one from the Alexandria database"}, "values": {"mean_charges_e": {"Ag": 0.09, "Sn": 0.68, "Te": -0.43}, "mean_basin_volumes_Å3": {"Ag": 20.9, "Sn": 24.9, "Te": 37.9}}, "ground_state": {"method": "r²SCAN+rVV10", "program": "our DFT code", "energy_above_hull_meV_per_atom": 102, "magnetic_order": "none"}, "run_times": {"this_property": ["Our DFT code, r²SCAN+rVV10 single point with Bader charges (10 atoms, 144 k-points): 18 s on 16 vCPUs (AMD EPYC)."]}}